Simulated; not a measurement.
{"formula": "AgCuTiS3", "space_group": "P2_1/m", "property": "electronic permittivity and Born charges", "method": {"name": "HSE06 perturbation theory, with the ions held, on the structure from r²SCAN", "program": "dft", "known_error": "In our tests of HSE06 on 19 crystals without moments, the electronic permittivity was typically 2% from the measured one, and at worst 35% too low."}, "notes": ["The remaining notes are on the crystal's structure and ground state.", "r²SCAN puts Cu's and Ag's filled d levels too high, so such a compound's gap is typically 0.6 to 1.1 eV too narrow, and can close."], "caution": "Some of these results are doubtful; see the notes after them.", "values": {"electronic_permittivity": null, "refractive_index": null, "principal_refractive_indices": null, "birefringence": null, "reflectance_below_the_gap": null, "electronic_polarisability_Å3_per_formula_unit": null, "electronic_permittivity_tensor": null, "born_charges_e": null}, "structure": {"cell": {"a": 7.037, "b": 3.552, "c": 9.198, "beta": 107.45}, "sites": [["Ag", "2e", 0.1257, 0.25, 0.129], ["Cu", "2e", 0.8728, 0.25, 0.4253], ["Ti", "2e", 0.352, 0.25, 0.8056], ["S", "2e", 0.0031, 0.25, 0.6892], ["S", "2e", 0.5411, 0.25, 0.326], ["S", "2e", 0.6933, 0.25, 1.0071]], "relaxed_in": "r²SCAN", "starting_structure": "a calculated one from the Alexandria database"}, "ground_state": {"method": "r²SCAN", "program": "dft", "energy_above_hull_meV_per_atom": 40, "magnetic_order": "none"}, "notes_on_the_results": {"notes": ["The numbers that follow are only as calculated, and are too unsure to count as results. The response to a field didn't converge with the k-points of our usual mesh, and no finer one was run.", "Electronic permittivity ε∞, with the ions held: 10.51 along b, and from 7.26 to 9.66 in the plane of a and c, with a mean of 9.14. Well below the gap and above the vibrations, the mean gives a refractive index of 3.024, and the birefringence is 0.548.", "Born charges in e, as means over directions: Ag +1.58 (principal values +1.09, +1.51 and +2.15), Cu +0.40 (principal values +0.18, +0.37 and +0.66), Ti +4.78 (principal values +2.15, +4.98 and +7.21), S1 −1.89 (principal values −2.84, −1.51 and −1.31), S2 −2.17 (principal values −4.09, −1.38 and −1.04), S3 −2.71 (principal values −3.49, −2.76 and −1.88).", "Where the gap without exact exchange is narrow or closed, as it is here, HSE06's electronic permittivity can be far off.", "The structure's stability wasn't tested in HSE06. In r²SCAN a vibration at Γ is imaginary, at 27i cm⁻¹."]}, "run_times": {"this_property": ["HSE06 single point (12 atoms, 36 k-points): 21 s on 16 vCPUs (Intel Xeon).", "HSE06 DFPT permittivity and Born charges with their ground state (12 atoms, 36 k-points): 26 min on 16 vCPUs (Intel Xeon).", "Together these used 6.9 vCPU-hours."]}}